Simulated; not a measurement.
{"formula": "V3Co2Pt3", "space_group": "Pmmm", "property": "a calculation that gave no result", "of": {"calculation": "magnetocrystalline anisotropy", "settings": {"functional": "r2SCAN", "self-consistent": false}}, "method": {"name": "magnetocrystalline anisotropy, for the crystal as relaxed in r²SCAN", "program": "dft"}, "notes": ["The remaining notes are on the crystal's structure and ground state.", "r²SCAN puts the magnetic metals Cr, Fe and Co too low in energy beside many of their compounds, so one that has been made can seem unstable, most of all where that element is among its competing phases.", "r²SCAN can give a metal moments that are too large, or that the real one lacks, and can choose the wrong order."], "structure": {"cell": {"a": 3.764, "b": 3.772, "c": 7.486}, "sites": [["V", "1a", 0, 0, 0], ["V", "2s", 0.5, 0, 0.2438], ["Co", "2r", 0, 0.5, 0.2496], ["Pt", "1c", 0, 0, 0.5], ["Pt", "1f", 0.5, 0.5, 0], ["Pt", "1h", 0.5, 0.5, 0.5]], "relaxed_in": "r²SCAN", "starting_structure": "a calculated one from the Alexandria database"}, "ground_state": {"method": "r²SCAN", "program": "dft", "energy_above_hull_meV_per_atom": 141, "magnetic_order": "antiferromagnetic"}, "notes_on_the_results": {"notes": ["The anisotropy is not settled, since the spins' response to spin–orbit coupling comes out unstable. An unstable response may be the method's fault, or the calculated collinear order may be no minimum."]}, "run_times": {"this_calculation": ["r²SCAN single point with force-theorem magnetic anisotropy, stopped by an error, 3 runs (16 atoms, 192 k-points, spin-polarised): 93 s to 3.7 min each on 16 vCPUs (AMD EPYC), summing to 6.9 min."]}}